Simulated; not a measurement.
{"formula": "Ag2SeO4", "space_group": "Fddd", "property": "Seebeck coefficient against doping and temperature", "of": {"carriers": "electrons"}, "method": {"name": "Boltzmann equation at a constant relaxation time, on r²SCAN's bands with spin–orbit coupling", "program": "The DFT code and BoltzTraP2 26.3.1", "known_error": "In our tests on 18 doped crystals with gaps under 1 eV in r²SCAN, it missed 76 measured coefficients by 24 μV/K in the median, and nine in ten by under 100."}, "notes": ["BoltzTraP2 interpolated the bands from 166 k-points that symmetry leaves distinct, and misses further points near the edges by about 2 meV.", "Each mass is that of one parabolic band with as many electrons and the same conductivity or Seebeck coefficient. Those are of the electrons alone, and count the undoped crystal's own among them.", "The values without an axis are for grains of all orientations side by side.", "While one sign of carrier conducts, the coefficient depends on how the relaxation time changes with energy, and not on its length. The second set of values has scattering in proportion to the density of states, which in doped crystals missed measurements by more, nearly always falling short, and sometimes had the wrong sign.", "The highest power factor is sought among the dopings of 10¹⁷ to 10²¹ per cm³ that give the coefficient the carriers' own sign, and leave the Fermi level within 0.5 eV of the gap.", "Doping only moves the Fermi level in the static crystal's bands, which is crude at 10²¹ per cm³. Phonon drag and polarons are left out, and whether the crystal can be so doped or so heated isn't calculated.", "The remaining notes are on the crystal's structure and ground state.", "r²SCAN puts Cu's and Ag's filled d levels too high, so such a compound's gap is typically 0.8 to 1.5 eV too narrow, and can close."], "caution": "Some of these results are doubtful; see the notes after them.", "structure": {"origin_choice": 2, "cell": {"a": 5.818, "b": 11.063, "c": 12.824}, "sites": [["Ag", "16f", 0.125, 0.427, 0.125], ["Se", "8a", 0.125, 0.125, 0.125], ["O", "32h", 0.0347, 0.2856, 0.4492]], "relaxed_in": "r²SCAN", "starting_structure": "a measured one from the Crystallography Open Database"}, "values": {"net_doping_per_cm3": [1e+18, 1e+19, 1e+20, 1e+21], "seebeck_coefficient_microvolt_per_K": {"300 K": [-364, -178, -52, null], "600 K": [-454, -260, -98, null], "900 K": [-433, -310, -136, null]}, "seebeck_coefficient_with_scattering_by_density_of_states_microvolt_per_K": {"300 K": [-315, -137, -31, null], "600 K": [-405, -214, -64, null], "900 K": [-411, -262, -94, null]}, "seebeck_coefficient_by_axis_microvolt_per_K": {"a": {"300 K": [-364, -178, -52, null], "600 K": [-454, -260, -98, null], "900 K": [-429, -310, -135, null]}, "b": {"300 K": [-364, -178, -52, null], "600 K": [-454, -260, -98, null], "900 K": [-440, -311, -136, null]}, "c": {"300 K": [-364, -178, -51, null], "600 K": [-454, -260, -97, null], "900 K": [-430, -310, -135, null]}}, "conductivity_over_relaxation_time_1e18_per_ohm_m_s": {"300 K": [0.076, 0.76, 7.1, null], "600 K": [0.074, 0.74, 7.0, null], "900 K": [0.13, 0.72, 6.9, null]}, "conductivity_over_relaxation_time_by_axis_1e18_per_ohm_m_s": {"a": {"300 K": [0.067, 0.66, 6.2, null], "600 K": [0.065, 0.64, 6.1, null], "900 K": [0.11, 0.63, 6.0, null]}, "b": {"300 K": [0.072, 0.71, 6.6, null], "600 K": [0.07, 0.69, 6.6, null], "900 K": [0.12, 0.68, 6.5, null]}, "c": {"300 K": [0.091, 0.9, 8.4, null], "600 K": [0.088, 0.88, 8.3, null], "900 K": [0.15, 0.86, 8.1, null]}}, "undoped_seebeck_coefficient_microvolt_per_K": {"600 K": -626, "900 K": -431}, "undoped_seebeck_coefficient_with_scattering_by_density_of_states_microvolt_per_K": {"600 K": -690, "900 K": -448}, "undoped_seebeck_coefficient_by_axis_microvolt_per_K": {"a": {"600 K": -605, "900 K": -422}, "b": {"600 K": -653, "900 K": -446}, "c": {"600 K": -622, "900 K": -425}}, "undoped_conductivity_over_relaxation_time_1e18_per_ohm_m_s": {"600 K": 0.0028, "900 K": 0.084}, "undoped_conductivity_over_relaxation_time_by_axis_1e18_per_ohm_m_s": {"a": {"600 K": 0.0025, "900 K": 0.074}, "b": {"600 K": 0.0026, "900 K": 0.078}, "c": {"600 K": 0.0034, "900 K": 0.1}}, "undoped_carriers_of_each_sign_per_cm3": {"600 K": 3.6e+16, "900 K": 1.1e+18}, "fermi_level_above_the_conduction_band_bottom_eV": {"300 K": [-0.04, 0.03, 0.2, null], "600 K": [-0.14, -0.01, 0.19, null], "900 K": [-0.22, -0.08, 0.17, null]}, "conductivity_mass_in_electron_masses": {"300 K": [0.37, 0.37, 0.4, null], "600 K": [0.38, 0.38, 0.4, null], "900 K": [0.39, 0.39, 0.41, null]}, "seebeck_mass_in_electron_masses": {"300 K": [0.36, 0.37, 0.38, null], "600 K": [0.37, 0.37, 0.38, null], "900 K": [0.37, 0.37, 0.38, null]}, "highest_power_factor_over_relaxation_time_1e10_W_per_m_K2_s": {"300 K": 2.5, "600 K": 7.0, "900 K": 13}, "doping_at_that_power_factor_per_cm3": {"300 K": 2e+19, "600 K": 6e+19, "900 K": 1e+20}, "seebeck_coefficient_at_that_power_factor_microvolt_per_K": {"300 K": -132, "600 K": -132, "900 K": -136}, "gap_of_these_bands_eV": 0.88}, "ground_state": {"method": "r²SCAN", "program": "dft", "energy_above_hull_meV_per_atom": 0, "magnetic_order": "none"}, "notes_on_the_results": {"notes": ["The undoped crystal's own electrons and holes change the coefficient by 10 μV/K or more up to 10¹⁸ per cm³ at 900 K, and the second set's often at heavier doping and lower temperature too. Those values hang on the gap, and on giving electrons and holes the same relaxation time. r²SCAN usually makes a gap too narrow. HSE06 gives these bands a gap of 2.16 eV.", "The bands have a gap of 0.88 eV, against a gap of 0.91 eV without spin–orbit coupling.", "Within 0.3 eV of their bottom, the conduction bands have minima at Γ (one valley).", "The undoped values hang on the gap, and the coefficient above all on the assumption that electrons and holes have the same relaxation time. At 600 K they hold only for a perfect crystal, since a real one's defects can outnumber so few carriers. At 600 K the coefficient can be tens of μV/K off, since the sums count no state over 18 kT from the Fermi level. At 300 K the gap is too wide for the sums to give them.", "A null Seebeck coefficient at one doping is where the Fermi level would lie over 0.5 eV beyond the gap, which wasn't calculated.", "The remaining notes are on the crystal's structure and ground state.", "Its cell's b ends 6% longer than in the measured structure from which it began, which is beyond the usual error."]}, "run_times": {"this_property": ["r²SCAN+SOC single point with band energies, 3 runs (14 atoms, 96 k-points): from 23 s (bands at 51 k-points) to 41 s (bands at 119 k-points) on 16 vCPUs (AMD EPYC), summing to 87 s.", "BoltzTraP2, band interpolation and Boltzmann transport (14 atoms, 11 bands, 166 irreducible k-points): 7 s on 4 vCPUs (AMD EPYC).", "BoltzTraP2, band interpolation and search for valleys (14 atoms, 11 bands, 166 irreducible k-points): 4 s on 4 vCPUs (AMD EPYC).", "Together these used 24 vCPU-minutes."]}}